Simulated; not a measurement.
{"series": "Gases in hydrogenated amorphous silicon carbonitride (SiCN:H) with 21% H", "what_changes": "the gas", "about": "These values are gathered from the members' own records, and the series may have further members that aren't given here. A pair of members is compared in the methods that have both. The methods disagree on it if two put it in opposite orders, each by more than any stated margin, and it's otherwise too close to tell if one is within that margin. Signs are counted likewise. A percentage is null where the mean size is within the margin. Agreement between methods doesn't show that they're right.", "quantities": [{"quantity": "the energy of solution at the lowest site, above the free gas, in eV", "methods_and_checks": ["Plane-wave PAW DFT in VASP 6.6.1, at Γ, as medians over up to five periodic amorphous cells of about 100 to 150 atoms, each with one whole, neutral molecule or atom of the gas. The cells were quenched by a learned potential, or built by bond switching with an assumed chemistry, and then relaxed by DFT. A learned potential proposed the sites and paths, with N₂ standing in for O₂ and NO, and r²SCAN+rVV10 converged those that decide. The other methods are single points at its structures, and r²SCAN alone lacks long-range dispersion. There is no zero-point or thermal term. Only the whole gas is followed. One that reacts with a film may be held more tightly, or pass through in another form, which these values leave out. r²SCAN+rVV10's medians, with zero-point energy, were compared with measurements by marks that were set beforehand. For He, Ne, H₂, O₂, Ar and N₂ in plain, melt-quenched amorphous SiO₂ they're 0.07 eV from silica glass's heats of solution on average, and five bind too strongly. That passes the mark of 0.1 eV, but is 64% of their mean size, so it shows little more than that they're small. SiO₂ of ordinary density that was built by bond switching does the same. No other member was checked."], "members": [{"member": "He", "note": "In 5 of 5 cells, r²SCAN+rVV10 gives -0.02, -0.01, -0.05, -0.03 and -0.02.", "r²SCAN+rVV10": -0.02, "rev-vdW-DF2": -0.03, "PBE0-D3(BJ)": -0.03, "r²SCAN": 0.02}, {"member": "Ne", "note": "In 5 of 5 cells, r²SCAN+rVV10 gives -0.13, -0.12, -0.16, -0.15 and -0.15. Doubts: the film settled round the gas.", "r²SCAN+rVV10": -0.15, "rev-vdW-DF2": -0.1, "PBE0-D3(BJ)": -0.08, "r²SCAN": -0.05}, {"member": "Ar", "note": "In 5 of 5 cells, r²SCAN+rVV10 gives 0.10, -0.17, -0.30, -0.25 and -0.18.", "r²SCAN+rVV10": -0.18, "rev-vdW-DF2": -0.24, "PBE0-D3(BJ)": -0.16, "r²SCAN": 0.06}, {"member": "Kr", "note": "In 5 of 5 cells, r²SCAN+rVV10 gives 0.35, -0.15, -0.34, -0.27 and -0.27. Doubts: the film settled round the gas.", "r²SCAN+rVV10": -0.27, "rev-vdW-DF2": -0.25, "PBE0-D3(BJ)": -0.3}, {"member": "Xe", "note": "In 5 of 5 cells, r²SCAN+rVV10 gives 0.94, 0.30, -0.37, -0.20 and -0.20. Doubts: the film settled round the gas.", "r²SCAN+rVV10": -0.2, "rev-vdW-DF2": -0.15, "r²SCAN": 0.23}, {"member": "H₂", "note": "In 5 of 5 cells, r²SCAN+rVV10 gives -0.14, -0.09, -0.15, -0.17 and -0.16. Doubts: the gas sometimes reacted with the film in the learned potential.", "r²SCAN+rVV10": -0.15, "rev-vdW-DF2": -0.17, "PBE0-D3(BJ)": -0.17, "r²SCAN": -0.05}, {"member": "HF", "note": "In 5 of 5 cells, r²SCAN+rVV10 gives -0.79, -0.64, -0.78, -0.71 and -0.95. Doubts: the gas sometimes reacted with the film in DFT.", "r²SCAN+rVV10": -0.78, "rev-vdW-DF2": -0.72, "r²SCAN": -0.6}, {"member": "H₂O", "note": "Doubts: the gas sometimes reacted with the film in the learned potential.", "r²SCAN+rVV10": -0.76, "rev-vdW-DF2": -0.72, "PBE0-D3(BJ)": -0.7, "r²SCAN": -0.54}, {"member": "NH₃", "note": "In 5 of 5 cells, r²SCAN+rVV10 gives -0.59, -0.67, -0.73, -0.88 and -1.81. Doubts: the gas sometimes reacted with the film in the learned potential; the film settled round the gas.", "r²SCAN+rVV10": -0.73, "rev-vdW-DF2": -0.54, "PBE0-D3(BJ)": -0.94, "r²SCAN": -0.47}, {"member": "CH₄", "note": "In 5 of 5 cells, r²SCAN+rVV10 gives 0.19, -0.12, -0.41, -0.39 and -0.33. Doubts: the gas sometimes reacted with the film in the learned potential; the film settled round the gas.", "r²SCAN+rVV10": -0.33, "PBE0-D3(BJ)": -0.38, "r²SCAN": -0.02}, {"member": "CO", "note": "In 5 of 5 cells, r²SCAN+rVV10 gives 0.09, -0.20, -0.32, -0.34 and -0.37. Doubts: the gas sometimes reacted with the film in DFT; the film settled round the gas.", "r²SCAN+rVV10": -0.32, "rev-vdW-DF2": -0.31, "PBE0-D3(BJ)": -0.33, "r²SCAN": -0.05}, {"member": "N₂", "note": "In 5 of 5 cells, r²SCAN+rVV10 gives 0.17, -0.25, -0.29, -0.26 and -0.24. Doubts: the gas sometimes reacted with the film in the learned potential; the film settled round the gas.", "r²SCAN+rVV10": -0.25, "rev-vdW-DF2": -0.24, "PBE0-D3(BJ)": -0.25, "r²SCAN": 0.03}, {"member": "NO", "note": "In 5 of 5 cells, r²SCAN+rVV10 gives -0.16, -0.40, -0.39, -0.55 and -0.37. Doubts: the gas sometimes reacted with the film in DFT; the gas is partly an ion; another electronic state may be lower.", "r²SCAN+rVV10": -0.39, "rev-vdW-DF2": -0.36, "PBE0-D3(BJ)": -0.21, "r²SCAN": -0.11}, {"member": "O₂", "note": "In 5 of 5 cells, r²SCAN+rVV10 gives -0.08, -0.29, -0.33, -0.53 and -0.29. Doubts: the gas sometimes reacted with the film in DFT; the gas is partly an ion; spin has passed to the film; another electronic state may be lower.", "rev-vdW-DF2": -0.31, "PBE0-D3(BJ)": -0.13, "r²SCAN": -0.05}, {"member": "HCl", "note": "In 5 of 5 cells, r²SCAN+rVV10 gives 0.01, -0.25, -0.58, -0.58 and -0.65. Doubts: the gas often reacted with the film in the learned potential; the film settled round the gas.", "r²SCAN+rVV10": -0.58, "rev-vdW-DF2": -0.57, "PBE0-D3(BJ)": -0.59, "r²SCAN": -0.27}, {"member": "CO₂", "note": "In 5 of 5 cells, r²SCAN+rVV10 gives 0.43, -0.33, -0.46, -0.45 and -0.44. Doubts: the gas often reacted with the film in the learned potential; the film settled round the gas.", "r²SCAN+rVV10": -0.44, "PBE0-D3(BJ)": -0.41, "r²SCAN": -0.07}, {"member": "Cl₂", "note": "In 5 of 5 cells, r²SCAN+rVV10 gives 0.78, -0.51, -0.68, 1.54 and -0.31. Doubts: the gas often reacted with the film in DFT; the gas is partly an ion.", "r²SCAN+rVV10": -0.31, "rev-vdW-DF2": -0.31, "PBE0-D3(BJ)": -0.22, "r²SCAN": 0.19}]}, {"quantity": "the barrier to permeation, which is the highest energy on the lowest endless path minus the free gas's, in eV", "methods_and_checks": ["Plane-wave PAW DFT in VASP 6.6.1, at Γ, as medians over up to five periodic amorphous cells of about 100 to 150 atoms, each with one whole, neutral molecule or atom of the gas. The cells were quenched by a learned potential, or built by bond switching with an assumed chemistry, and then relaxed by DFT. A learned potential proposed the sites and paths, with N₂ standing in for O₂ and NO, and r²SCAN+rVV10 converged those that decide. The other methods are single points at its structures, and r²SCAN alone lacks long-range dispersion. There is no zero-point or thermal term. Only the whole gas is followed. One that reacts with a film may be held more tightly, or pass through in another form, which these values leave out. r²SCAN+rVV10's medians, with zero-point energy, were compared with measurements by marks that were set beforehand. Plain, melt-quenched amorphous SiO₂ passes, against silica glass. For He, Ne, H₂, O₂, Ar and N₂ the barriers to diffusion are off by 0.11 eV (14%) on average, and the permeabilities, at 200 to 1,000 °C, by a factor of 5. With Kr too, the permeabilities' activation energies are off by 0.16 eV (19%). Ar's barriers are too high, and O₂'s and N₂'s too low. SiO₂ of ordinary density that was built by bond switching is too open: its permeabilities are about 30 times too high, and their activation energies just miss their mark of 25%. A looser set of four barriers to diffusion, whose real films may differ from these cells, is off by 44%, and misses its mark of 35%. He's in amorphous ZrSiO₄ is within 1%, and water's is too low by under 10% in SiO₂ and by about a quarter in porous SiCOH, but H₂'s in hydrogenated carbon is six times too high. Against membranes that probably have pores or defects, with no mark, the activation energies of He and H₂ in SiC:H are six to eight times too high, and in the most methylated SiCOH, He's is about 20% too high and CO₂'s a third of the measured one. So a deposited film may pass a gas far more easily than these cells do. No other member was checked."], "members": [{"member": "He", "r²SCAN+rVV10": 0.63, "rev-vdW-DF2": 0.69, "PBE0-D3(BJ)": 0.56, "r²SCAN": 0.67}, {"member": "Ne", "note": "In 5 of 5 cells, r²SCAN+rVV10 gives 1.00, 1.93, 0.71, 1.73 and 0.24. Doubts: the film settled round the gas.", "rev-vdW-DF2": 1.22, "PBE0-D3(BJ)": 1.03, "r²SCAN": 1.09}, {"member": "Ar", "note": "In 5 of 5 cells, r²SCAN+rVV10 gives 2.67, 4.81, 1.99, 4.32 and 0.82.", "r²SCAN+rVV10": 2.67, "rev-vdW-DF2": 2.79, "PBE0-D3(BJ)": 2.52, "r²SCAN": 2.91}, {"member": "Kr", "note": "Doubts: the film settled round the gas.", "r²SCAN+rVV10": 3.47, "rev-vdW-DF2": 3.56, "PBE0-D3(BJ)": 3.23, "r²SCAN": 3.79}, {"member": "Xe", "note": "In 5 of 5 cells, r²SCAN+rVV10 gives 4.79, 7.48, 3.91, 4.49 and 1.62. Doubts: the film settled round the gas; a lower path may have been missed.", "r²SCAN+rVV10": 4.49, "rev-vdW-DF2": 4.54, "PBE0-D3(BJ)": 4.2, "r²SCAN": 4.9}, {"member": "H₂", "note": "In 5 of 5 cells, r²SCAN+rVV10 gives 0.86, 1.54, 0.59, 1.67 and 0.23. Doubts: the gas sometimes reacted with the film in the learned potential.", "rev-vdW-DF2": 0.93}, {"member": "HF", "note": "In 3 of 5 cells, r²SCAN+rVV10 gives 0.89, 0.33 and -0.33. Doubts: the gas sometimes reacted with the film in DFT; the cells with no path may be the higher ones; in DFT the gas reacts on its path; a cell's value may be too low.", "r²SCAN+rVV10": 0.33, "rev-vdW-DF2": 0.5, "PBE0-D3(BJ)": 0.39, "r²SCAN": 0.5}, {"member": "H₂O", "note": "In 4 of 5 cells, r²SCAN+rVV10 gives 1.28, 5.34, 0.62 and -0.04. Doubts: the gas sometimes reacted with the film in the learned potential; the cells with no path may be the higher ones; a lower path may have been missed."}, {"member": "NH₃", "note": "Doubts: the gas sometimes reacted with the film in the learned potential; a cell's value may be too low; a lower path may have been missed; the film settled round the gas.", "r²SCAN+rVV10": 1.86, "rev-vdW-DF2": 2.02, "PBE0-D3(BJ)": 1.71, "r²SCAN": 2.13}, {"member": "CH₄", "note": "In 5 of 5 cells, r²SCAN+rVV10 gives 2.90, 6.72, 2.44, 5.00 and 0.99. Doubts: the gas sometimes reacted with the film in the learned potential; the film settled round the gas.", "r²SCAN+rVV10": 2.9, "rev-vdW-DF2": 3.05, "PBE0-D3(BJ)": 2.63, "r²SCAN": 3.21}, {"member": "CO", "note": "In 3 of 5 cells, r²SCAN+rVV10 gives 2.09, 1.38 and 0.49. Doubts: the gas sometimes reacted with the film in DFT; the cells with no path may be the higher ones; in DFT the gas reacts on its path; the film settled round the gas.", "r²SCAN+rVV10": 1.38, "rev-vdW-DF2": 1.51, "r²SCAN": 1.68}, {"member": "N₂", "note": "In 4 of 5 cells, r²SCAN+rVV10 gives 2.40, 4.41, 1.64 and 0.64. Doubts: the gas sometimes reacted with the film in the learned potential; the cells with no path may be the higher ones; a lower path may have been missed; the gas is partly an ion; the film settled round the gas.", "r²SCAN+rVV10": 2.02, "rev-vdW-DF2": 2.15, "PBE0-D3(BJ)": 1.89, "r²SCAN": 2.29}, {"member": "NO", "note": "In 3 of 5 cells, r²SCAN+rVV10 gives 1.82, 0.89 and 0.29. Doubts: the gas sometimes reacted with the film in DFT; the cells with no path may be the higher ones; in DFT the gas reacts on its path.", "rev-vdW-DF2": 0.93, "PBE0-D3(BJ)": 1.01, "r²SCAN": 1.18}, {"member": "O₂", "note": "Doubts: the gas sometimes reacted with the film in DFT; the cells with no path may be the higher ones; another electronic state may be lower.", "PBE0-D3(BJ)": 1.29, "r²SCAN": 1.41}, {"member": "HCl", "note": "In 1 of 5 cells, r²SCAN+rVV10 gives 0.84. Doubts: the gas sometimes reacted with the film in DFT, and often in the learned potential; the cells with no path may be the higher ones; the film settled round the gas.", "rev-vdW-DF2": 0.9, "PBE0-D3(BJ)": 0.74}, {"member": "CO₂", "note": "In 2 of 5 cells, r²SCAN+rVV10 gives 2.10 and 0.40. Doubts: the gas often reacted with the film in the learned potential; the cells with no path may be the higher ones; in DFT the gas reacts on its path.", "rev-vdW-DF2": 1.45, "r²SCAN": 1.62}]}, {"quantity": "the barrier to diffusion, which is the highest energy on the lowest endless path minus the lowest site's, in eV", "methods_and_checks": ["Plane-wave PAW DFT in VASP 6.6.1, at Γ, as medians over up to five periodic amorphous cells of about 100 to 150 atoms, each with one whole, neutral molecule or atom of the gas. The cells were quenched by a learned potential, or built by bond switching with an assumed chemistry, and then relaxed by DFT. A learned potential proposed the sites and paths, with N₂ standing in for O₂ and NO, and r²SCAN+rVV10 converged those that decide. The other methods are single points at its structures, and r²SCAN alone lacks long-range dispersion. There is no zero-point or thermal term. Only the whole gas is followed. One that reacts with a film may be held more tightly, or pass through in another form, which these values leave out. r²SCAN+rVV10's medians, with zero-point energy, were compared with measurements by marks that were set beforehand. Plain, melt-quenched amorphous SiO₂ passes, against silica glass. For He, Ne, H₂, O₂, Ar and N₂ the barriers to diffusion are off by 0.11 eV (14%) on average, and the permeabilities, at 200 to 1,000 °C, by a factor of 5. With Kr too, the permeabilities' activation energies are off by 0.16 eV (19%). Ar's barriers are too high, and O₂'s and N₂'s too low. SiO₂ of ordinary density that was built by bond switching is too open: its permeabilities are about 30 times too high, and their activation energies just miss their mark of 25%. A looser set of four barriers to diffusion, whose real films may differ from these cells, is off by 44%, and misses its mark of 35%. He's in amorphous ZrSiO₄ is within 1%, and water's is too low by under 10% in SiO₂ and by about a quarter in porous SiCOH, but H₂'s in hydrogenated carbon is six times too high. Against membranes that probably have pores or defects, with no mark, the activation energies of He and H₂ in SiC:H are six to eight times too high, and in the most methylated SiCOH, He's is about 20% too high and CO₂'s a third of the measured one. So a deposited film may pass a gas far more easily than these cells do. No other member was checked."], "members": [{"member": "He", "rev-vdW-DF2": 0.7, "PBE0-D3(BJ)": 0.58}, {"member": "Ne", "note": "Doubts: the film settled round the gas.", "rev-vdW-DF2": 1.24, "PBE0-D3(BJ)": 1.05, "r²SCAN": 1.1}, {"member": "Ar", "note": "In 5 of 5 cells, r²SCAN+rVV10 gives 2.57, 4.98, 2.29, 4.58 and 1.00.", "r²SCAN+rVV10": 2.57, "rev-vdW-DF2": 2.6, "PBE0-D3(BJ)": 2.41, "r²SCAN": 2.54}, {"member": "Kr", "note": "In 5 of 5 cells, r²SCAN+rVV10 gives 3.13, 6.03, 3.02, 5.49 and 1.40. Doubts: the film settled round the gas.", "r²SCAN+rVV10": 3.13, "rev-vdW-DF2": 3.13, "PBE0-D3(BJ)": 2.96, "r²SCAN": 3.09}, {"member": "Xe", "note": "In 5 of 5 cells, r²SCAN+rVV10 gives 3.85, 7.18, 4.28, 4.69 and 1.82. Doubts: the film settled round the gas; a lower path may have been missed.", "r²SCAN+rVV10": 4.28, "rev-vdW-DF2": 4.23, "PBE0-D3(BJ)": 3.79, "r²SCAN": 4.29}, {"member": "H₂", "note": "In 5 of 5 cells, r²SCAN+rVV10 gives 0.99, 1.63, 0.74, 1.83 and 0.39. Doubts: the gas sometimes reacted with the film in the learned potential.", "rev-vdW-DF2": 1.04, "r²SCAN": 0.97}, {"member": "HF", "note": "In 3 of 5 cells, r²SCAN+rVV10 gives 1.67, 1.11 and 0.62. Doubts: the gas sometimes reacted with the film in DFT; the cells with no path may be the higher ones; in DFT the gas reacts on its path; a cell's value may be too low.", "r²SCAN+rVV10": 1.11, "rev-vdW-DF2": 1.23, "PBE0-D3(BJ)": 1.1, "r²SCAN": 1.12}, {"member": "H₂O", "note": "Doubts: the gas sometimes reacted with the film in the learned potential; the cells with no path may be the higher ones; a lower path may have been missed.", "r²SCAN+rVV10": 1.69, "rev-vdW-DF2": 1.81, "PBE0-D3(BJ)": 1.56, "r²SCAN": 1.67}, {"member": "NH₃", "note": "In 5 of 5 cells, r²SCAN+rVV10 gives 2.45, 3.19, 1.98, 3.47 and 2.21. Doubts: the gas sometimes reacted with the film in the learned potential; a cell's value may be too low; a lower path may have been missed; the film settled round the gas.", "r²SCAN+rVV10": 2.45, "rev-vdW-DF2": 2.46, "PBE0-D3(BJ)": 2.28, "r²SCAN": 2.45}, {"member": "CH₄", "note": "In 5 of 5 cells, r²SCAN+rVV10 gives 2.71, 6.84, 2.85, 5.39 and 1.32. Doubts: the gas sometimes reacted with the film in the learned potential; the film settled round the gas.", "r²SCAN+rVV10": 2.85, "rev-vdW-DF2": 2.95, "PBE0-D3(BJ)": 2.55, "r²SCAN": 2.85}, {"member": "CO", "note": "In 3 of 5 cells, r²SCAN+rVV10 gives 1.99, 1.70 and 0.86. Doubts: the gas sometimes reacted with the film in DFT; the cells with no path may be the higher ones; in DFT the gas reacts on its path; the film settled round the gas.", "r²SCAN+rVV10": 1.7, "rev-vdW-DF2": 1.82, "PBE0-D3(BJ)": 1.58, "r²SCAN": 1.73}, {"member": "N₂", "note": "In 4 of 5 cells, r²SCAN+rVV10 gives 2.23, 4.66, 1.93 and 0.88. Doubts: the gas sometimes reacted with the film in the learned potential; the cells with no path may be the higher ones; a lower path may have been missed; the gas is partly an ion; the film settled round the gas.", "r²SCAN+rVV10": 2.08, "rev-vdW-DF2": 2.16, "PBE0-D3(BJ)": 1.96, "r²SCAN": 2.07}, {"member": "NO", "note": "Doubts: the gas sometimes reacted with the film in DFT; the cells with no path may be the higher ones; in DFT the gas reacts on its path.", "rev-vdW-DF2": 1.3, "PBE0-D3(BJ)": 1.32, "r²SCAN": 1.3}, {"member": "O₂", "note": "In 3 of 5 cells, r²SCAN+rVV10 gives 1.89, 1.47 and 0.64. Doubts: the gas sometimes reacted with the film in DFT; the cells with no path may be the higher ones; another electronic state may be lower.", "r²SCAN+rVV10": 1.47, "rev-vdW-DF2": 1.47, "PBE0-D3(BJ)": 1.53, "r²SCAN": 1.5}, {"member": "HCl", "note": "In 1 of 5 cells, r²SCAN+rVV10 gives 1.48. Doubts: the gas sometimes reacted with the film in DFT, and often in the learned potential; the cells with no path may be the higher ones; the film settled round the gas.", "r²SCAN+rVV10": 1.48, "rev-vdW-DF2": 1.55, "PBE0-D3(BJ)": 1.41, "r²SCAN": 1.48}, {"member": "CO₂", "note": "In 2 of 5 cells, r²SCAN+rVV10 gives 1.67 and 0.84. Doubts: the gas often reacted with the film in the learned potential; the cells with no path may be the higher ones; in DFT the gas reacts on its path.", "rev-vdW-DF2": 1.33, "PBE0-D3(BJ)": 1.19, "r²SCAN": 1.24}]}]}